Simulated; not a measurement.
{"formula": "KPaO2Se", "space_group": "P4mm", "property": "orbital make-up of the electronic states", "method": {"name": "r²SCAN, with Löwdin's projections of the states", "program": "our DFT code", "known_error": "In our tests on 61 crystals, our DFT code and VASP agreed within 0.05 eV on a centre and 1 point on a share nine times in ten, but another choice of orbitals often changes a share by 10 to 60% of itself, and typically moves a centre by 0.1 eV, or by 0.3 for an early metal's d and 0.7 for a metal's p."}, "notes": ["Our DFT code projects the states on free atoms' orbitals, made orthogonal by Löwdin's method, and our own script averages over energy, so counts and shares are approximate.", "A shell's centre is the mean energy of the middle 80% of its filled states, over all its element's atoms, and its marks are the means around their 10% and 90% points. Its count includes its share of the bonds, so a formally empty shell has one too.", "What a shell has below the lowest energy that is counted, as in the 2s bands of N, O and F, is left out, so its count can be short.", "Energies are from the valence-band top, and states are counted down to −12 eV, or −17 for K 3p. A shell may have gaps between its marks, so its centre is a mean and needn't be a level. Weight in a distant band can pull a mark far out, and the centre too.", "In reality the 5f states of Pa are much changed by spin–orbit coupling and by correlation, which are left out, so their figures are only a rough guide.", "The shares of the highest filled and the lowest empty state are means over any states that are degenerate with them. Those within 0.3 eV can differ, since a flatter band nearby can outweigh that state.", "The rest of the states lies in shells that aren't named, such as most elements' outer s, or in no orbital, as between the atoms. Most metals' empty p shells aren't projected on, so their neighbours' counts and shares take in part of that weight.", "The d shell of Pa is wide enough to take in part of the neighbours' states, so its weight in the filled states can be too high.", "These states are calculated without spin–orbit coupling, which would split Se 4p.", "The remaining notes are on the crystal's structure and ground state.", "Few compounds of Pa have been made, so a missing competing phase is likelier than usual.", "Where empty 5f levels set the gap, that in r²SCAN can be far narrower than a hybrid functional's, and we haven't tested it against measurement.", "With spin–orbit coupling a gap in r²SCAN is usually too narrow, so it needn't be nearer the real one than the gap without."], "values": {"filled_shells": {"K 3p": {"electrons_per_atom": 6.0, "centre_eV": -12.44, "lower_mark_eV": -12.6, "upper_mark_eV": -12.0}, "Pa 6d": {"electrons_per_atom": 1.8, "centre_eV": -3.55, "lower_mark_eV": -6.9, "upper_mark_eV": -1.3}, "Pa 5f": {"electrons_per_atom": 1.5, "centre_eV": -2.51, "lower_mark_eV": -3.8, "upper_mark_eV": -0.7}, "O 2p": {"electrons_per_atom": 4.6, "centre_eV": -3.21, "lower_mark_eV": -4.6, "upper_mark_eV": -2.0}, "Se 4p": {"electrons_per_atom": 4.7, "centre_eV": -0.9, "lower_mark_eV": -2.4, "upper_mark_eV": -0.3}}, "shares_within_0.3_eV_of_the_valence_band_top_percent": {"Se 4p": 83, "Pa 6d": 6, "Pa 5f": 5, "O 2p": 4, "the rest": 3}, "shares_within_0.3_eV_of_the_conduction_band_bottom_percent": {"Pa 5f": 97, "Pa 6d": 1, "the rest": 1}, "shares_of_the_highest_filled_state_percent": {"Se 4p": 86, "Pa 5f": 6, "O 2p": 5, "the rest": 3}, "shares_of_the_lowest_empty_state_percent": {"Pa 5f": 99, "Pa 6d": 1, "the rest": 1}}, "structure": {"cell": {"a": 4.304, "c": 5.74}, "sites": [["K", "1a", 0, 0, 0], ["Pa", "1b", 0.5, 0.5, 0.3869], ["O", "2c", 0.5, 0, 0.3571], ["Se", "1b", 0.5, 0.5, 0.8764]], "relaxed_in": "r²SCAN", "starting_structure": "a calculated one from the Alexandria database"}, "ground_state": {"method": "r²SCAN", "program": "our DFT code", "energy_above_hull_meV_per_atom": 62, "magnetic_order": "none"}, "notes_on_the_results": {"notes": ["The highest energy at which K 3p holds most of the states is −12.34 eV, and the next band begins 0.85 eV above that."]}, "run_times": {"this_property": ["Our DFT code, r²SCAN single point with density of states (5 atoms, 180 k-points, 1,690-point k-mesh for the density of states): 18 s on 4 vCPUs (AMD EPYC)."]}}